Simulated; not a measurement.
{"title": "Selective deposition: a molecule's loss from a full layer of Si(nBu)(OH)₃ [butyltrihydroxysilane] on bare Cu(111), by H₂O [water]", "notation": "A star marks what is bound to the surface. Where an atom or a bond is called the face's, it may be the layer's.", "scope": "Only a few sorts of loss were searched, and “the by-product” is whatever leaves the layer. The co-reactant has to react within the layer. Any that splits elsewhere on the metal and diffuses in is left out. No other isomer of what leaves was searched.", "series": [{"series": "Selective deposition: a molecule's loss from a layer of Si(nBu)(OH)₃ [butyltrihydroxysilane] on each surface, by H₂O [water]", "what_changes": "the surface"}, {"series": "Selective deposition: a molecule's loss from a layer of each inhibitor on bare Cu(111), by H₂O [water]", "what_changes": "the inhibitor"}, {"series": "Selective deposition: a molecule's loss from a layer of Si(nBu)(OH)₃ [butyltrihydroxysilane] on bare Cu(111), by each co-reactant", "what_changes": "the co-reactant"}], "method": {"slab": "The slab was cut from the bulk crystal, with 4 atomic layers. The lowest 2 are held at the bulk's places. Its pattern was then repeated in a wider cell. It carries a layer of SiC₄H₁₁O₃ from Si(nBu)(OH)₃, held by O–Cu bonds (Si(nBu)(OH)₃ → SiC₄H₁₁O₃* + ½ H₂), with 8 in the cell, or 5.4 per nm². Learned potentials proposed that packing, and it's full by our own criterion. For each sort of loss up to three molecules were tried, from the half that the potential finds better held (or the nearest pairs, for a disulfide), and the easiest is given. A weaker one may go sooner, and the last ones later. For this record DFT relaxed all but the 54 held atoms of the slab's 260 (Cu₁₀₈Si₈C₃₂H₈₈O₂₄), in a periodic cell of 13.08 by 13.08 Å at 120° (1.48 nm²) that is 30 Å high.", "dft": "Plane-wave PAW DFT, with a cutoff of 540 eV (around which the plane waves fade out), a 2×2 mesh of k-points shifted from Γ by 0.5 and 0.5 of a step, Gaussian smearing of 0.2 eV and a dipole correction. Each gas is one molecule in a box, at the same cutoff. Structures were converged on r²SCAN+rVV10's own forces, to 0.03 eV/Å unless a doubt says otherwise, by our optimiser, in which a learned potential only chooses the next point. Each energy is then a single point with a search for lower electronic states, magnetic ones included. The values in optB88-vdW, rev-vdW-DF2 and RPBE are such single points on r²SCAN+rVV10's structures, and not those methods' own minima or saddles. RPBE has no dispersion term, so can put a state that dispersion binds, as it does a large adsorbed molecule, far too high.", "search_for_poses": "The bound state is the lowest unreacted one that the searches for reactions met, so only places near the reacting sites were tried.", "search_for_reactions": "The sorts of reaction were chosen by rule, from the molecule's groups and the face's sites. Each was searched with the potential PET-MAD (PET-MAD-S 1.6, learned from r²SCAN without spin), with D3(BJ) added, from many docked starts at a few sites of each kind, by climbing from half-made bonds and by driving them. DFT followed the likeliest paths of the likeliest sorts, going by their tops and by how firmly their products are held. A product is its own path's, and a lower one may lie at another site. A saddle has a negative curvature in DFT, and was followed down on both sides. No barrier was searched for between the gas, the bound state and a path's own start. A lower path, or another reaction altogether, may exist.", "warnings": "The optimiser's points go through the program's interface for dynamics, which can warn of a trajectory's energy whenever the search jumps to an unrelated structure. A real change of electronic state at a given structure shows against its single point, and is then listed as a doubt.", "states": "All of these are r²SCAN+rVV10's, unless a key names another method. An atom's number is its place in the cell, and a bonded neighbour is any atom within about 1.3 times the sum of the covalent radii, which at a saddle can be a mere contact. Energies count from the surface before the step, with any arriving gas far away. An imaginary wavenumber is from DFT's curvature along a direction that the optimiser's model gave, so its size is a lower limit. Where a molecule has no bound empty level, its LUMO is a state of its box. The dipole is the whole cell's, and is positive where its positive end is on top. Lists of vibrations hold the other atoms still, and so can give a smaller imaginary one. Positions are those of the molecule and the atoms that hold it, with the vacuum along +z."}, "known_errors": ["This method's transition states missed our check against measurements: r²SCAN+rVV10 put 18 of 19, mostly of small molecules on silicon and metals, lower against the gas than experiments do, and was off by 0.38 eV on average (76% of their mean size, or 3.7 decades in a rate at 250 °C), and rev-vdW-DF2 by 0.30 eV (59%). A second check judged r²SCAN+rVV10's mean errors by pass marks that we fixed beforehand. Its measurements are mostly of small molecules, and its desorptions mostly of weakly bound ones, near 200 K. The 55 free-energy barriers to desorption from metals were 22% off, mostly too high, which passes, but is no better than guessing one value for all (rev-vdW-DF2 was 30% off, mostly too low, and misses). Without Au and Ag r²SCAN+rVV10's error is 32%, which would miss. The 31 on bare oxides and graphite were 18% off, which passes (rev-vdW-DF2 was 29% off, and misses). The 20 prefactors of desorption were 1.5 decades off, mostly too high, which only just passes, but is no better than guessing one value for all. The 16 free-energy barriers to a first reaction on metals were 26% off, mostly too low, which misses (rev-vdW-DF2 was 26% off, mostly too low, and misses). The 14 free-energy barriers to a layer's decomposition on metals were 51% off, mostly too high, which misses, and is no better than guessing one value for all (rev-vdW-DF2 was 50% off, and misses). The worst was four times too high, in a perfect layer that left its fragments no free site, and 3 more layers gave no value. The 10 chances that a precursor reacts at a collision were 4.2 decades off, too high in 8, which misses, and is no better than guessing one value for all (rev-vdW-DF2 was 4.0 decades off, too high in 8, and misses). About half of those references are our estimates from the dose that saturates a face, whereas the calculation is for its best site. The 12 chances that H₂ or CH₄ reacts at a collision with a metal were 1.6 decades off, too high in 12, which passes (rev-vdW-DF2 was 1.0 decades off, too high in 10, and passes). The 43 full layers' densities were 27% off, which misses. On metals the outcome was right for 42 of 43 molecules that react on heating, and 18 of 27 that leave whole, which misses. Another 5 of its slowest cases hadn't ended. No rate was checked for a precursor of Mo, Ru or Hf, on a native oxide, or for any precursor on a layer.", "Outside the rates, energies are electronic ones, extrapolated to no smearing, with no zero-point, thermal or entropy terms and no spin–orbit coupling. They hold for this slab and coverage, and the slab's size wasn't varied for this case.", "The layer is one small, perfect patch, and its neighbours' rearranging adds noise to every energy. A molecule beside a gap, a step or an earlier loss may go much sooner. One that has made further bonds to the face or to its neighbours, which this layer leaves out, may go much later.", "These are calculated steps on ideal slabs, and no forecast of whether or where a film grows, even where the methods agree. A rule that we built on such steps called 22 of 50 published cases of selective deposition rightly (44%), where always saying “no selectivity” gets 25."], "reactions": [{"sort": "the group's replacement by the co-reactant", "equation": "C₄H₁₁O₃Si* + H₂O → Si(nBu)(OH)₃ + OH*", "reacting_bonds": {"where_the_path's_search_began": "at a Cu atom bonded to nine Cu and one O, for the first molecule that was tried", "bonds_to_form": ["H262–O164"], "bonds_to_break": ["O261–H262"], "pairs_that_the_search_drew_together": ["O261–Cu93"], "bonds_free_to_break_or_stay": ["O161–Cu88", "O164–Cu93"]}, "outcome": "One saddle was found on the path.", "doubts": ["Some of these results are doubtful; see the notes after them."], "values": [{"quantity": "energy of the highest saddle, from the reactants apart", "eV": {"optB88-vdW": 0.4, "rev-vdW-DF2": 0.43, "RPBE": 0.82}}, {"quantity": "largest rise to a saddle on the path itself", "definition": "The energy of the saddle less that of the adsorbed complex. The path itself starts 0.26 eV above the latter, and no barrier between those two was calculated.", "eV": {"r²SCAN+rVV10": 0.28, "optB88-vdW": 0.23, "rev-vdW-DF2": 0.21, "RPBE": -0.04}, "agreement": "The slab's 3 methods with dispersion span 0.07 eV, or 25% of r²SCAN+rVV10's value. RPBE, without dispersion, has the opposite sign to r²SCAN+rVV10."}, {"quantity": "reaction energy with all the products on the surface, from the reactants apart"}, {"quantity": "reaction energy with the by-product in the gas, from the reactants apart"}, {"quantity": "desorption energy of the by-product, which includes the surface's relaxation afterwards, with no barrier searched for"}], "states": [{"state": "the path's start", "is": "a minimum", "energy_eV": 0.35, "lengths_Å": {"H262–O164": 1.37, "O261–H262": 1.06, "O261–Cu93": 2.74, "O161–Cu88": 2.17, "O164–Cu93": 2.18}, "other_bonds_since_the_reactants": "Cu89–O261 and Cu94–O261 formed"}, {"state": "the saddle", "is": "a saddle", "lengths_Å": {"H262–O164": 1.17, "O261–H262": 1.21, "O261–Cu93": 2.68, "O161–Cu88": 2.19, "O164–Cu93": 2.33}, "angles_deg": {"O261–H262–O164": 170, "Cu93–O164–H262": 73}, "imaginary_wavenumber_per_cm": 193, "bonded_neighbours_Å": {"Cu88": "O161 2.19, 9 Cu at 2.51 to 2.58", "Cu93": "9 Cu at 2.45 to 2.68", "O161": "H220 1.01, Si147 1.65, Cu88 2.19", "O164": "H262 1.17, Si147 1.63", "O261": "H263 1.00, H262 1.21, Cu94 1.97, Cu89 1.98", "H262": "O164 1.17, O261 1.21"}, "bader_charges_e": {"Cu88": 0.18, "Cu93": 0.14, "O161": -1.49, "O164": -1.5, "O261": -1.27, "H262": 0.64}, "work_function_eV": 3.95, "dipole_e_Å": 0.81, "other_bonds_since_the_reactants": "Cu89–O261 and Cu94–O261 formed"}, {"state": "the path's end", "is": "a minimum", "lengths_Å": {"H262–O164": 1.04, "O261–H262": 1.42, "O261–Cu93": 2.56, "O161–Cu88": 2.25, "O164–Cu93": 2.62}, "bonded_neighbours_Å": {"Cu88": "9 Cu at 2.50 to 2.58", "Cu93": "9 Cu at 2.42 to 2.66", "O161": "H220 1.01, Si147 1.64", "O164": "H262 1.04, Si147 1.64", "O261": "H263 0.99, Cu94 1.94, Cu89 1.95", "H262": "O164 1.04"}, "bader_charges_e": {"Cu88": 0.17, "Cu93": 0.11, "O161": -1.5, "O164": -1.5, "O261": -1.25, "H262": 0.65}, "work_function_eV": 3.95, "dipole_e_Å": 0.81, "other_bonds_since_the_reactants": "Cu89–O261 and Cu94–O261 formed"}, {"state": "the surface after the step", "is": "a minimum", "lengths_Å": {"O261–Cu93": 1.94}, "bonded_neighbours_Å": {"Cu88": "9 Cu at 2.44 to 2.55", "Cu93": "O261 1.94, 9 Cu at 2.46 to 2.56", "O261": "H263 0.98, Cu93 1.94, Cu94 2.13"}, "bader_charges_e": {"Cu88": -0.01, "Cu93": 0.21, "O261": -1.23}, "work_function_eV": 3.98, "dipole_e_Å": 0.78, "other_bonds_since_the_reactants": "Cu94–O261 formed"}, {"state": "the leaving gas", "is": "a molecule of SiC₄H₁₂O₃", "lengths_Å": {"H262–O164": 0.96}, "bonded_neighbours_Å": {"O161": "H220 0.96, Si147 1.65", "O164": "H262 0.96, Si147 1.64", "H262": "O164 0.96"}, "bader_charges_e": {"O161": -1.44, "O164": -1.43, "H262": 0.6}, "homo_lumo_gap_eV": {"r²SCAN+rVV10": 6.61}}], "vibrations_at_its_top": {"method": "r²SCAN+rVV10, harmonic, with imaginary wavenumbers written as negative", "moving_atoms": "C4H17CuO7Si", "zero_point_energy_less_the_reactants_eV": 0.01, "wavenumbers_per_cm": [3603, 3100, 3092, 3084, 3072, 3044, 3037, 3022, 3016, 3013, 3011, 3001, 2995, 2854, 2796, 2780, 1558, 1495, 1489, 1471, 1465, 1426, 1396, 1370, 1365, 1333, 1316, 1300, 1279, 1218, 1205, 1197, 1176, 1159, 1118, 1093, 1083, 1041, 1037, 982, 973, 944, 943, 932, 923, 887, 879, 872, 861, 854, 836, 795, 776, 769, 724, 709, 700, 687, 661, 597, 518, 468, 459, 413, 387, 373, 347, 326, 311, 294, 293, 289, 281, 261, 253, 241, 214, 202, 197, 172, 172, 158, 139, 131, 121, 99, 90, 65, 54, -236]}, "positions_Å": {"the saddle": "Cu88 5.13 3.78 12.25; Cu89 7.26 5.09 12.08; Cu93 7.23 2.41 12.11; Cu94 9.51 3.80 12.04; Si147 6.17 2.77 15.29; C148 7.14 2.93 20.04; C149 8.19 3.23 18.98; C150 7.83 2.72 17.58; C151 6.50 3.26 17.05; H152 7.48 3.24 21.03; H153 6.20 3.44 19.83; H154 6.93 1.85 20.09; H155 9.15 2.79 19.27; H156 8.35 4.31 18.91; H157 8.64 2.99 16.90; H158 7.80 1.62 17.59; H159 5.67 2.89 17.65; H160 6.49 4.35 17.14; O161 5.43 3.96 14.42; O162 5.16 1.49 15.27; H163 5.44 0.74 14.65; O164 7.49 2.35 14.42; H220 5.54 4.91 14.75; O261 8.37 4.37 13.55; H262 8.00 3.34 14.06; H263 8.42 4.98 14.33", "the surface after the step": "Cu88 5.11 3.75 12.06; Cu93 7.22 2.48 12.12; Cu94 9.43 3.71 12.19; O261 8.26 2.81 13.73; H263 7.89 3.58 14.21"}, "notes_on_the_results": {"doubts": ["Another proposed path, which might be lower, came to nothing in DFT. The path has a hump, at which no saddle was found."]}}], "notes_on_the_results": {"doubts": ["No bound state of the whole molecule was found."]}, "run_times": ["r²SCAN+rVV10 relaxation, with the learned potential PET-MAD choosing the steps, 6 runs (243 to 263 atoms): 277 to 4,508 s each on 16 vCPUs (AMD EPYC, Intel Xeon).", "r²SCAN+rVV10 single point, with a search for lower electronic states, 9 runs (243 to 263 atoms): 1,476 to 4,558 s each on 16 vCPUs (AMD EPYC, Intel Xeon).", "r²SCAN+rVV10 relaxation of a molecule in the DFT code, with the learned potential PET-MAD choosing the steps, 2 runs (3 to 20 atoms): 14 to 94 s each on 8 vCPUs (AMD EPYC, Intel Xeon).", "r²SCAN+rVV10 single point of a molecule in the DFT code, with a search for lower electronic states, 2 runs (3 to 20 atoms): 15 to 67 s each on 8 vCPUs (AMD EPYC, Intel Xeon).", "search for the step's paths with the learned potential PET-MAD and D3(BJ) (263 atoms): 9,989 s on 32 vCPUs (AMD EPYC).", "r²SCAN+rVV10 search for saddles and their ends in the DFT code, with the learned potential PET-MAD choosing the steps (263 atoms): 9,204 s on 16 vCPUs (AMD EPYC).", "anneals by molecular dynamics, and relaxations with a learned potential, and not DFT (243 atoms): 64 s on one shared H100.", "rev-vdW-DF2 single point of a molecule in the DFT code, with a search for lower electronic states, 2 runs (3 to 20 atoms): 9 to 39 s each on 8 vCPUs (AMD EPYC).", "optB88-vdW single point of a molecule in the DFT code, with a search for lower electronic states, 2 runs (3 to 20 atoms): 16 to 43 s each on 8 vCPUs (AMD EPYC).", "RPBE single point of a molecule in the DFT code, with a search for lower electronic states, 2 runs (3 to 20 atoms): 6 to 24 s each on 8 vCPUs (AMD EPYC).", "rev-vdW-DF2 single point, with a search for lower electronic states (260 atoms): 1,065 s on 16 vCPUs (AMD EPYC).", "optB88-vdW single point, with a search for lower electronic states (260 atoms): 1,976 s on 16 vCPUs (Intel Xeon).", "RPBE single point, with a search for lower electronic states (260 atoms): 1,921 s on 16 vCPUs (Intel Xeon).", "rev-vdW-DF2 single points on 4 structures in the DFT code, with a search for lower electronic states (263 atoms): 3,856 s on 16 vCPUs (AMD EPYC).", "optB88-vdW single points on 4 structures in the DFT code, with a search for lower electronic states (263 atoms): 4,066 s on 16 vCPUs (Intel Xeon).", "RPBE single points on 4 structures in the DFT code, with a search for lower electronic states (263 atoms): 4,554 s on 16 vCPUs (Intel Xeon).", "r²SCAN+rVV10 force constants by finite differences in the DFT code, 13 runs (243 to 263 atoms): 1,707 to 11,679 s each on 16 vCPUs (AMD EPYC, Intel Xeon).", "r²SCAN+rVV10 force constants by finite differences in the DFT code, 2 runs (3 to 20 atoms): 57 to 665 s each on 8 vCPUs (AMD EPYC)."]}